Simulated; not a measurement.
{"what": "The passage of one Cu atom through monolayer 1H-TaS₂ with no defect.", "series": ["Metals through monolayer 1H-TaS₂ with no defect (the metal changes)", "Cu through openings in monolayer 1H-TaS₂ (the opening changes)", "Cu through sheets with no defect (the sheet changes)"], "method": "Plane-wave PAW DFT in our DFT code, with a smooth cutoff about 450 eV, Gaussian smearing of 0.1 eV, a dipole correction and a search for lower electronic states at each minimum and top. Structures, and every value that names no other method, are from rev-vdW-DF2 on a shifted 2×2 k-mesh, at its own lattice constant. The values of r²SCAN+rVV10, RPBE are single points at those structures, and not their own minima or saddles. RPBE has no dispersion. In our tests r²SCAN+rVV10 made cells of this sheet magnetic with no guest, which is probably false and makes that method's values noisy. Each value under energies includes the change that rev-vdW-DF2 gave on a shifted 4×4 k-mesh. The periodic cell is neutral, with one guest, and the sheet free-standing, with no substrate, metal film or field. Energies are static, with no zero-point or thermal terms, and with collinear spin and no spin–orbit coupling.", "search": "The learned potential PET-MAD-S 1.6 proposed the structures: it dropped the atom on up to ten spots of each face (or of one, where they're alike) and put it at 16 random places in the sheet, all within 2.5 Å of the cell's middle, and relaxed 8 ways through, of which 2 had their minima relaxed in DFT. The minima and tops given here were then relaxed in rev-vdW-DF2, with every atom free and the cell fixed, the tops by a climbing elastic band. The atom was also dropped on any of the usual sites that those lacked in rev-vdW-DF2 itself. The path is the lowest over all those hops, which may be joined through copies by symmetry. Hops that looked far lower than the highest weren't climbed. No path was tried on which the atom stays behind in place of one of the sheet's, so a lower route may exist.", "lab_check": "The barriers are unchecked, as we found no measured one for a metal's passage through a known opening. Against related measurements, mostly on supported sheets or bulk crystals, r²SCAN+rVV10 missed two of our marks. Taking a top under the free atom's energy plus 0.3 eV as passable, it gave 4 of 5 reported outcomes (3 of them inferred with DFT's help), but not the only one that was blocked, Au at bilayer silica. For K on graphene it gave a binding 46% (0.46 eV) stronger, and a height just over 7% lower, than those on graphite, against marks of 25% and 7%. It met our marks on 6 bond lengths in graphene's holes (1.2% off on average; 4 are EXAFS fits of N-doped carbon powders) and on adatoms' sites and magnetism (5 of 6 right, but not Co's site).", "known_errors": "The search can miss a lower path or minimum. A second one, with other random starts and twice the effort, moved 5 of 58 random cases' barriers by over 0.1 eV: one down by 0.4 eV (53%), and four up by 8 to 14%. Another learned potential led DFT to a barrier over 0.1 eV lower in 2 of 27 (by 4 to 5%), and to such a deeper minimum in 1 of 28 (by 7% of its binding). Cells about twice as large moved 10 barriers by 0.05 eV on average (1.5% of their mean, but 45% of the smallest), and their binding energies by up to 7%, though the cases that depend most on the k-mesh weren't among them. In 4 cases VASP, on the same structures, differed by up to 0.02 eV in the barrier (at most 8%) and up to 0.13 eV in the binding energy (29% of that one).", "definitions": "A minimum counts if the guest has pulled none of the sheet's atoms from its place, or else only where no other was found. A landing is the lowest such one that an atom dropped from that side relaxed into, which can lie within the sheet, or at which the proposed paths stopped at over 2.1 Å from the middle on that side, if the way from there has the same top. A barrier is the path's top over that landing, so it leaves out the energy to get away again afterwards. The binding energy is the free atom's and the empty sheet's, less that of the deepest minimum that counts, which needn't lie on the path. A height is over the sheet's middle plane, as that lies about the atom. The solid metal is fcc Cu.", "empty_sheet": {"cell": "Ta16S32", "unstrained_lattice_constant_A": 3.325, "faces_are_alike": true, "widest_straight_channel_radius_to_the_nuclei_A": 1.92, "cell_moment_muB": {"rev-vdW-DF2": 0.0, "r²SCAN+rVV10": 0.02, "RPBE": 0.05}, "work_function_of_the_upper_face_eV": 6.12}, "free_atom_moment_muB": {"rev-vdW-DF2": 1.0, "r²SCAN+rVV10": 1.0, "RPBE": 1.0}, "energies": {"barrier_from_above_eV": {"rev-vdW-DF2": 3.14, "r²SCAN+rVV10": 3.29, "RPBE": 3.27}, "binding_energy_eV": {"rev-vdW-DF2": 3.06, "r²SCAN+rVV10": 3.24, "RPBE": 2.45}, "top_over_the_free_atom_eV": {"rev-vdW-DF2": 0.08, "r²SCAN+rVV10": 0.04, "RPBE": 0.82}, "deepest_minimum_over_the_solid_metal_eV": {"rev-vdW-DF2": 0.54}, "top_over_the_solid_metal_eV": {"rev-vdW-DF2": 3.68}}, "agreement": {"barrier_from_above": "The 3 functionals span 0.15 eV (5% of rev-vdW-DF2's value), and agree on the sign.", "binding_energy": "The 3 functionals span 0.79 eV (26% of rev-vdW-DF2's value), and agree on the sign.", "top_over_the_free_atom": "The 3 functionals span 0.78 eV, and agree on the sign."}, "rates": {"about": "log₁₀ of the passages a second of an atom at the upper landing, by Arrhenius's law with an assumed, and not calculated, attempt frequency of 10¹³ per second. It leaves out getting away on the far side, and the atom's leaving by easier ways.", "at_100_C": {"rev-vdW-DF2": -29.4, "r²SCAN+rVV10": -31.4, "RPBE": -31.2, "spread_in_decades": 2.0}, "at_400_C": {"rev-vdW-DF2": -10.5, "r²SCAN+rVV10": -11.6, "RPBE": -11.5, "spread_in_decades": 1.1}}, "landing_from_above": {"height_A": 2.67, "nearest_neighbours_A": {"S": [2.25, 2.25, 2.25], "Ta": [2.72]}, "guest_hirshfeld_moment_muB": 0.0, "guest_bader_charge_e": 0.52, "largest_move_of_a_sheet_atom_A": 0.07, "cell_moment_muB": {"rev-vdW-DF2": 0.0, "r²SCAN+rVV10": 0.26, "RPBE": 0.0}, "work_function_of_the_upper_face_eV": 5.7}, "top_of_the_path": {"height_A": 0.32, "nearest_neighbours_A": {"S": [2.21, 2.24, 2.27], "Ta": [2.51, 2.55, 2.74]}, "guest_hirshfeld_moment_muB": 0.0, "guest_bader_charge_e": 0.24, "sheet_bonds_opened": ["S–Ta from 2.48 to 4.22 Å", "S–Ta from 2.48 to 3.78 Å"], "largest_move_of_a_sheet_atom_A": 1.29, "cell_moment_muB": {"rev-vdW-DF2": 0.0, "r²SCAN+rVV10": 1.98, "RPBE": 0.0}, "work_function_of_the_upper_face_eV": 5.81, "energy_of_bending_the_sheet_alone_eV": 3.79}, "path": {"about": "From above to below, in rev-vdW-DF2, without the finer mesh. Energies count from the landing from above, and the images' include the smearing's entropy.", "steps": [{"minimum_eV": 0.0, "height_A": 2.67, "nearest_neighbours_A": {"S": [2.25, 2.25, 2.25], "Ta": [2.72]}}, {"hop": "not climbed, as it looked far lower than the highest"}, {"minimum_eV": 0.25, "height_A": 2.28, "nearest_neighbours_A": {"S": [2.18, 2.18, 2.18], "Ta": [2.98, 2.99, 3.0]}}, {"hop": "climbed", "top_eV": 3.17, "images_height_A": [2.28, 2.75, 2.5, 1.89, 1.04, 0.32, -0.76, -1.84, -2.67], "images_eV": [0.25, 0.29, 0.41, 1.08, 1.9, 3.18, 2.69, 1.11, 0.0], "images_cell_moment_muB": [0, 0, 0, 0, 0, 0, 0, 0, 0]}, {"minimum_eV": 0.0, "height_A": -2.67, "nearest_neighbours_A": {"S": [2.25, 2.25, 2.25], "Ta": [2.72]}}], "higher_paths_tops_eV": [3.44]}, "structures": {"about": "Cartesian positions in Å, from rev-vdW-DF2, of the guest and of 24 of the sheet's atoms about its way.", "cell": [[13.302, 0.0, 0.0], [-6.651, 11.52, 0.0], [0.0, 0.0, 17.0]], "empty": ["Ta 0.00 1.92 0.00", "S 1.66 0.96 1.57", "S 1.66 0.96 -1.57", "S 0.00 3.84 1.57", "S 0.00 3.84 -1.57", "Ta 3.34 -3.84 0.00", "Ta 1.66 -0.96 0.00", "S 3.32 -1.92 1.56", "S 3.32 -1.92 -1.56", "Ta 3.31 1.92 0.00", "Ta -3.32 -3.83 0.00", "S -1.67 -4.80 1.57", "S -1.67 -4.80 -1.56", "S -3.33 -1.92 1.57", "S -3.33 -1.92 -1.57", "Ta -3.33 1.92 0.00", "S -1.66 0.96 1.57", "S -1.66 0.96 -1.57", "Ta -0.01 -3.83 0.00", "S 1.66 -4.80 1.55", "S 1.66 -4.80 -1.55", "Ta -1.67 -0.96 0.00", "S 0.00 -1.92 1.57", "S 0.00 -1.92 -1.57"], "landing_from_above": ["Cu 1.66 -0.96 2.65", "Ta -0.05 1.91 0.00", "S 1.66 1.01 1.57", "S 1.66 0.99 -1.54", "S 0.00 3.84 1.55", "S 0.00 3.84 -1.56", "Ta 3.29 -3.89 0.00", "Ta 1.66 -0.95 -0.06", "S 3.37 -1.95 1.56", "S 3.35 -1.94 -1.54", "Ta 3.38 1.91 0.00", "Ta -3.34 -3.86 0.00", "S -1.66 -4.80 1.56", "S -1.67 -4.79 -1.56", "S -3.33 -1.92 1.55", "S -3.32 -1.93 -1.56", "Ta -3.30 1.90 0.00", "S -1.67 0.96 1.60", "S -1.67 0.96 -1.59", "Ta 0.03 -3.89 0.00", "S 1.66 -4.80 1.60", "S 1.66 -4.81 -1.60", "Ta -1.68 -0.91 0.00", "S -0.04 -1.95 1.56", "S -0.02 -1.94 -1.54"], "top_of_the_path": ["Cu 0.22 -0.64 0.31", "Ta -0.01 2.07 0.01", "S 1.69 0.80 1.19", "S 1.65 1.31 -1.97", "S 0.03 3.88 1.60", "S -0.03 3.87 -1.58", "Ta 3.39 -3.92 -0.26", "Ta 2.29 -0.76 -1.11", "S 3.17 -1.84 0.98", "S 3.79 -2.16 -2.15", "Ta 3.41 1.95 -0.25", "Ta -3.40 -3.92 0.23", "S -1.67 -4.90 1.67", "S -1.72 -4.70 -1.47", "S -3.82 -2.12 2.07", "S -3.17 -1.87 -1.03", "Ta -3.38 1.96 0.22", "S -1.68 1.28 1.98", "S -1.64 0.66 -1.08", "Ta -0.02 -3.94 0.07", "S 1.74 -4.71 1.50", "S 1.61 -4.85 -1.63", "Ta -2.22 -0.81 1.03", "S -0.43 -2.12 1.82", "S 0.33 -2.00 -1.50"]}, "run_times": ["relaxation with rev-vdW-DF2 in our DFT code (3 atoms): 9 s on 8 vCPUs (AMD EPYC).", "starting structures, relaxed by the learned potential PET-MAD-S 1.6 (48 atoms): 29 s on 4 vCPUs (AMD EPYC).", "rev-vdW-DF2 relaxations in our DFT code, with searches for lower electronic states, 6 runs (48 to 49 atoms): 63 to 122 s each on 16 vCPUs (AMD EPYC).", "a search for resting places and paths, by the learned potential PET-MAD-S 1.6 (49 atoms): 445 s on 8 vCPUs (AMD EPYC).", "rev-vdW-DF2 climbing elastic band in our DFT code, with a search for lower electronic states at its top, 2 runs (49 atoms): 374 s each on 16 vCPUs (AMD EPYC).", "single points in our DFT code, with searches for lower electronic states, by rev-vdW-DF2, r²SCAN+rVV10, RPBE, 4 runs (1 to 49 atoms): 32 to 1,512 s each on 16 vCPUs (AMD EPYC).", "single points in our DFT code, with searches for lower electronic states, by rev-vdW-DF2 (48 atoms): 74 s on 16 vCPUs (AMD EPYC).", "rev-vdW-DF2 relaxation of the solid metal in our DFT code (1 atoms): 7 s on 8 vCPUs (AMD EPYC)."]}